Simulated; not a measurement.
{"formula": "Cu2Zn3", "space_group": "P-3m1", "property": "plasma frequency and Fermi velocity", "method": {"name": "r²SCAN", "program": "The DFT code and BoltzTraP2 26.3.1", "known_error": "In our tests on 28 metals, its plasma frequencies missed the measured ones by 13% in the median and were mostly too high, most of all in the magnets Fe and FeSn, at 1.7 and 2.6 times the measured."}, "notes": ["BoltzTraP2 interpolated the bands from 336 irreducible k-points. The sums over the Fermi surface are at 300 K, without spin–orbit coupling. The plasma frequency is Drude's, unscreened. All electrons are taken to have one mean free path λ, which isn't calculated. Correlations that make electrons heavier are left out."], "caution": "The crystal's structure or ground state is in some doubt; see the notes after the results.", "structure": {"cell": {"a": 4.059, "c": 4.954}, "sites": [["Cu", "2d", "1/3", "2/3", 0.1385], ["Zn", "1a", 0, 0, 0], ["Zn", "2d", "1/3", "2/3", 0.6358]], "relaxed_in": "r²SCAN", "starting_structure": "a calculated one from the Alexandria database"}, "values": {"plasma_frequency_eV": 8.44, "rms_fermi_velocity_1e5_m_per_s": 10.7, "resistivity_times_mean_free_path_1e-16_ohm_m2": 7.74, "lowest_plasma_frequency_eV": 8.2, "highest_plasma_frequency_eV": 8.56, "resistivity_times_mean_free_path_along_best_axis_1e-16_ohm_m2": 7.71, "resistivity_times_mean_free_path_along_worst_axis_1e-16_ohm_m2": 7.8}, "ground_state": {"method": "r²SCAN", "program": "dft", "energy_above_hull_meV_per_atom": 85, "magnetic_order": "none"}, "notes_on_the_results": {"notes": ["The plasma frequency is 8.56 eV in the ab plane and 8.20 along c, with a root mean square of 8.44. On their own k-mesh, these sums have 0.34 states per eV and atom at the Fermi level.", "The resistivity times λ is 7.71 × 10⁻¹⁶ Ω m² in the ab plane and 7.80 along c, with a harmonic mean of 7.74.", "The remaining notes are on the crystal's structure and ground state.", "Another structure of this formula, one from Alexandria in space group Fdd2, lies 25 meV per atom below the crystal."]}, "run_times": {"this_property": ["r²SCAN single point with band energies, 3 runs (5 atoms, 800 k-points): from 14 s (bands at 131 k-points) to 24 s (bands at 320 k-points) on 4 vCPUs (Intel Xeon), summing to 54 s.", "BoltzTraP2, band interpolation and Boltzmann transport, 2 runs (5 atoms, 4 bands): 11 s (336 irreducible k-points) and 14 s (131 irreducible k-points) on 4 vCPUs (Intel Xeon).", "Together these used 5.3 vCPU-minutes."]}}